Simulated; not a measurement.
{"formula": "Pd5B2", "space_group": "C2/c", "property": "Bader charges", "method": {"name": "r²SCAN, with Bader's analysis of the density", "program": "our DFT code", "known_error": "In our tests on over 100 crystals, our DFT code's and VASP's mean charges of an element differed by 0.01 e in the median, and by about 0.3 e at most, in perchlorates, where our DFT code's match a calculation with all the electrons."}, "notes": ["A Bader charge is not an oxidation state: in a salt it's usually smaller, and in an alloy it also counts how the atoms share the space.", "Our own script averages the atoms' charges, and gives any maximum of the density on a bond between two like atoms of a non-metal or metalloid to those atoms.", "Electrons between the atoms, as in an electride, count as an atom's unless the density has a maximum there."], "structure": {"cell": {"a": 12.864, "b": 4.961, "c": 5.492, "beta": 97.1}, "sites": [["Pd", "4e", 0, 0.0689, 0.25], ["Pd", "8f", 0.0961, 0.4089, 0.9193], ["Pd", "8f", 0.2121, 0.0709, 0.3149], ["B", "8f", 0.1145, 0.2015, 0.5782]], "relaxed_in": "r²SCAN", "starting_structure": "a measured one from the Crystallography Open Database"}, "values": {"mean_charges_e": {"Pd": -0.08, "B": 0.19}, "mean_basin_volumes_Å3": {"Pd": 14.6, "B": 6.8}}, "ground_state": {"method": "r²SCAN", "program": "our DFT code", "energy_above_hull_meV_per_atom": 8, "magnetic_order": "none"}, "run_times": {"this_property": ["Our DFT code, r²SCAN single point with Bader charges (14 atoms, 540 k-points): 30 s on 16 vCPUs (AMD EPYC)."]}}